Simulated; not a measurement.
{"formula": "Rb2Tm2ZrS6", "space_group": "C2/m", "property": "relaxed structure and formation energy", "method": {"name": "r²SCAN+rVV10", "program": "our DFT code"}, "notes": ["A learned potential took the relaxation's first steps, and DFT finished it. No distortion of lower symmetry was looked for, except any that an order of spins or orbitals brings, so the crystal may be unstable against one.", "The hull is built from a list of measured and predicted phases of these elements, in the same method. Most of those were relaxed by a learned potential and then loosely by DFT, which in a few left the potential's cell as it was.", "A label such as S1 counts that element's sites, in the structure's order.", "Our list of phases has no other structure of this formula, so none was compared.", "Tm is calculated as trivalent, with its 4f electrons held in the core, so their moment and levels are left out. Its PAW file is pslibrary's, regenerated with an added f projector that was set by agreement with VASP.", "Holding 4f in the core leaves false steps in formation energy from one lanthanide to the next. The energy above the hull mostly cancels these steps. A frozen 4f shell overstates the lanthanides' contraction. In our r²SCAN tests against measured cells, insulators' volumes were typically 2% too large with Pr or Nd and 1 to 2% too small with Dy to Tm, against 0.5% too large with Y, La or Lu. Tm's empty 4f level may really lie below the conduction band, and narrow the gap.", "The gap in r²SCAN+rVV10 is usually too narrow, unless a real 4f level lies inside it."], "values": {"formation_energy_eV_per_atom": -2.1, "energy_above_hull_meV_per_atom": 0, "band_gap_eV": 2.19, "gap_is_direct": false, "least_direct_gap_eV": 2.55, "density_g_per_cm3": 4.38, "volume_Å3_per_atom": 27.28, "magnetic_order_without_4f_moments": "none", "dimensions_of_bonding": 3, "is_polar": false, "nearest_neighbours_Å": {"Zr–S": 2.59, "Tm–S": 2.69, "Rb–S": 3.28}, "neighbours": {"Rb": "6 S (2 at 3.28, 2 at 3.29 and 2 at 3.32 Å)", "Tm": "6 S at 2.69 Å [TmS₆ octahedron, angles 84 to 94°]", "Zr": "6 S at 2.59 Å [ZrS₆ octahedron]", "S1": "1 Zr at 2.59 Å, 2 Tm at 2.69 Å and 2 Rb at 3.28 Å", "S2": "1 Zr at 2.59 Å, 2 Tm at 2.69 Å and 2 Rb at 3.29 and 3.32 Å"}, "shortest_distances_of_other_pairs_Å": {"Rb–Rb": 3.83, "Tm–Tm": 3.85, "Tm–Zr": 3.85}, "lowest_mixture_of_other_formulas": [{"formula": "Rb3Tm3ZrS8", "space_group": "R-3m", "share_of_atoms": 0.909, "formation_energy_eV_per_atom": -2.12, "structure_is_from": "Alexandria"}, {"formula": "ZrS2", "space_group": "P-3m1", "share_of_atoms": 0.091, "formation_energy_eV_per_atom": -1.796, "structure_is_from": "the Materials Project"}], "energy_above_that_mixture_meV_per_atom": -9}, "structure": {"cell": {"a": 6.7, "b": 11.555, "c": 8.081, "beta": 106.39}, "sites": [["Rb", "4g", 0, 0.1694, 0], ["Tm", "4h", 0, 0.3334, 0.5], ["Zr", "2c", 0, 0, 0.5], ["S", "4i", 0.2575, 0, 0.3139], ["S", "8j", 0.2248, 0.1605, 0.6868]], "relaxed_in": "r²SCAN+rVV10", "before_relaxation": {"source": "a calculated one from the Alexandria database", "space_group": "C2/m", "cell": {"a": 6.766, "b": 11.661, "c": 8.198, "beta": 106.24}, "sites": [["Rb", "4g", 0, 0.1688, 0], ["Tm", "4h", 0, 0.3334, 0.5], ["Zr", "2c", 0, 0, 0.5], ["S", "4i", 0.2578, 0, 0.316], ["S", "8j", 0.2235, 0.1607, 0.6848]]}}, "notes_on_the_results": {"notes": ["Through its 6 S, Tm shares edges with 3 Tm and 3 Zr. Through its 6 S, Zr shares edges with 6 Tm. That count leaves out Rb.", "The formation energy is relative to bcc Rb, hcp Tm (taken without spin, though weak 5d moments would lower that metal by about 25 meV per atom in r²SCAN with 4f frozen), ω-Zr (lower in r²SCAN+rVV10 than its usual form) and orthorhombic S₈.", "The relaxed crystal is itself among the listed phases, one from Alexandria.", "No moments survive from a start with parallel spins.", "The band gap is indirect, from Γ to the zone-boundary point k = (0, 1, 0). The least direct gap lies at the zone-boundary point k = (0, 1, 0). Here k is in the reciprocal axes of the conventional cell."], "on_the_method": {"known_error": "On compounds with a large volume per atom in our tests, it missed measured formation enthalpies by 0.06 eV per atom and volumes by 1.7% on average. Its competing phases and elements may have used any of our builds. Put on one zero, their energies agreed within 0.13 meV per atom in nine of ten, but about one magnetic run in fifty ended in another state."}}, "run_times": {"relaxation_and_ground_state": ["The learned potential PET-OMat, first guess at the structure, which DFT may not use (11 atoms): 7 s on 4 vCPUs (Intel Xeon).", "Our DFT code, r²SCAN+rVV10 single point (11 atoms, 30 k-points, spin-polarised): 16 s on 4 vCPUs (Intel Xeon).", "Our DFT code, r²SCAN+rVV10 single point (11 atoms, 180 k-points): 11 s on 16 vCPUs (Intel Xeon).", "Our DFT code, r²SCAN+rVV10 relaxation (11 atoms, 30 k-points, 4 steps): 11 s on 16 vCPUs (Intel Xeon).", "Our DFT code, r²SCAN+rVV10 single point with band energies (11 atoms, 32 k-points, bands at 76 k-points): 10 s on 16 vCPUs (Intel Xeon).", "Our DFT code, r²SCAN+rVV10 single point with band energies (11 atoms, 32 k-points, bands at 10 k-points): 9 s on 4 vCPUs (Intel Xeon).", "Together these used 11 vCPU-minutes."]}}